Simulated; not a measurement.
{"formula": "La4PNSe2", "space_group": "P2/m", "property": "Bader charges", "method": {"name": "r²SCAN+rVV10, with Bader's analysis of the density", "program": "our DFT code", "known_error": "In our tests on over 100 crystals, our DFT code's and VASP's mean charges of an element differed by 0.01 e in the median, and by about 0.3 e at most, in perchlorates, where our DFT code's match a calculation with all the electrons."}, "notes": ["Sites are numbered by element in the order of the structure's list, and are given only where an element's atoms differ by 0.05 e or more.", "A Bader charge is not an oxidation state: in a salt it's usually smaller, and in an alloy it also counts how the atoms share the space.", "Our own script averages the atoms' charges, and gives any maximum of the density on a bond between two like atoms of a non-metal or metalloid to those atoms.", "Electrons between the atoms, as in an electride, count as an atom's unless the density has a maximum there."], "values": {"mean_charges_e": {"La": 1.62, "P": -1.84, "N": -1.87, "Se": -1.39}, "charges_of_unlike_sites_e": {"La1": 1.65, "La2": 1.6}, "mean_basin_volumes_Å3": {"La": 22.4, "P": 29.8, "N": 19.4, "Se": 32.4}}, "structure": {"cell": {"a": 7.119, "b": 4.102, "c": 7.36, "beta": 108.72}, "sites": [["La", "2m", 0.2798, 0, 0.7885], ["La", "2n", 0.2598, 0.5, 0.2219], ["P", "1a", 0, 0, 0], ["N", "1e", 0.5, 0.5, 0], ["Se", "1f", 0, 0.5, 0.5], ["Se", "1g", 0.5, 0, 0.5]], "relaxed_in": "r²SCAN+rVV10", "starting_structure": "a calculated one from the Alexandria database"}, "ground_state": {"method": "r²SCAN+rVV10", "program": "our DFT code", "energy_above_hull_meV_per_atom": 67, "magnetic_order": "none"}, "run_times": {"this_property": ["Our DFT code, r²SCAN+rVV10 single point with Bader charges (8 atoms, 420 k-points): 16 s on 16 vCPUs (AMD EPYC)."]}}